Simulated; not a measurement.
{"formula": "Y2Ti2O7", "space_group": "Fd-3m", "property": "shifts of the vibrations at Γ with pressure", "method": {"name": "harmonic modes at Γ, from force constants by perturbation theory in r²SCAN, in cells with 2% less and more volume, with the shape and atoms relaxed", "program": "The DFT code, with our own scripts for the modes and their slopes", "known_error": "In our tests on 14 insulators without moments, half of 62 measured slopes, all under 10 cm⁻¹ per GPa, were met within 0.4, and nine in ten within 1.1."}, "notes": ["A Grüneisen parameter is −d ln ν/d ln V, and a slope is that times the frequency over the bulk modulus, both at zero pressure and 0 K.", "Under 50 cm⁻¹ neither a Grüneisen parameter nor a slope counts as a value, since a small error in the forces can change them much.", "In our tests, two codes' Grüneisen parameters differed by up to 0.15 for lines above 170 cm⁻¹, and mostly by up to 0.4 for those from 90 to 150, and none under 90 was compared. For a line near 90 cm⁻¹ that pressure softens fast, they were −5.9 and −4.4.", "Polar modes are taken at their transverse frequencies.", "The remaining notes are on the crystal's structure and ground state.", "A real form can lie above another if it is made at high pressure or temperature. DFT can also misrank two forms, as r²SCAN puts rutile above anatase, and hcp Co above bcc.", "In a wide-gap oxide of Ti, V, Nb, Ta, Mo or W, the gap in r²SCAN is typically 0 to 15% below the measured edge of absorption, by our tests."], "caution": "Some of these results are doubtful; see the notes after them.", "structure": {"origin_choice": 2, "cell": {"a": 10.095}, "sites": [["Y", "16c", 0, 0, 0], ["Ti", "16d", 0.5, 0.5, 0.5], ["O", "8a", 0.125, 0.125, 0.125], ["O", "48f", 0.4204, 0.125, 0.125]], "relaxed_in": "r²SCAN", "starting_structure": "a measured one from the Crystallography Open Database"}, "values": {"highest_mode_slope_cm-1_per_GPa": 4.8, "highest_mode_gruneisen_parameter": 1.25, "least_gruneisen_parameter_of_modes_from_50_cm-1": 0.03, "modes": [{"frequency_cm-1": 34, "symmetry": "T2u", "allowed_in": "neither Raman nor infrared", "gruneisen_parameter": null, "slope_cm-1_per_GPa": null, "kinetic_energy_and_motion": "Y 65%, Ti 35%"}, {"frequency_cm-1": 60, "symmetry": "T2u", "allowed_in": "neither Raman nor infrared", "gruneisen_parameter": 24.6, "slope_cm-1_per_GPa": 7.3, "kinetic_energy_and_motion": "Ti 65%, Y 35%"}, {"frequency_cm-1": 62, "symmetry": "T1u", "allowed_in": "infrared", "gruneisen_parameter": 23.1, "slope_cm-1_per_GPa": 7.0, "kinetic_energy_and_motion": "Ti 79%, Y 16%"}, {"frequency_cm-1": 95, "symmetry": "Eu", "allowed_in": "neither Raman nor infrared", "gruneisen_parameter": 8.4, "slope_cm-1_per_GPa": 3.9, "kinetic_energy_and_motion": "Y 93%"}, {"frequency_cm-1": 128, "symmetry": "T1u", "allowed_in": "infrared", "gruneisen_parameter": 8.4, "slope_cm-1_per_GPa": 5.3, "kinetic_energy_and_motion": "Y 59%, O 40%"}, {"frequency_cm-1": 184, "symmetry": "Eu", "allowed_in": "neither Raman nor infrared", "gruneisen_parameter": 1.13, "slope_cm-1_per_GPa": 1.0, "kinetic_energy_and_motion": "O 79%, Ti 21%"}, {"frequency_cm-1": 187, "symmetry": "T1u", "allowed_in": "infrared", "gruneisen_parameter": 2.35, "slope_cm-1_per_GPa": 2.2, "kinetic_energy_and_motion": "O 56%, Y 39%"}, {"frequency_cm-1": 250, "symmetry": "T1u", "allowed_in": "infrared", "gruneisen_parameter": 0.86, "slope_cm-1_per_GPa": 1.1, "kinetic_energy_and_motion": "O 78%, Y 20%"}, {"frequency_cm-1": 264, "symmetry": "T1g", "allowed_in": "neither Raman nor infrared", "gruneisen_parameter": 1.5, "slope_cm-1_per_GPa": 1.9, "kinetic_energy_and_motion": "O 100%"}, {"frequency_cm-1": 296, "symmetry": "T2u", "allowed_in": "neither Raman nor infrared", "gruneisen_parameter": 1.78, "slope_cm-1_per_GPa": 2.6, "kinetic_energy_and_motion": "O 100%"}, {"frequency_cm-1": 297, "symmetry": "A2u", "allowed_in": "neither Raman nor infrared", "gruneisen_parameter": 2.62, "slope_cm-1_per_GPa": 3.8, "kinetic_energy_and_motion": "O 49%, Y 41%"}, {"frequency_cm-1": 307, "symmetry": "T2g", "allowed_in": "Raman", "gruneisen_parameter": 1.81, "slope_cm-1_per_GPa": 2.7, "kinetic_energy_and_motion": "O 100%"}, {"frequency_cm-1": 326, "symmetry": "Eg", "allowed_in": "Raman", "gruneisen_parameter": 1.87, "slope_cm-1_per_GPa": 3.0, "kinetic_energy_and_motion": "O 100%"}, {"frequency_cm-1": 367, "symmetry": "T1u", "allowed_in": "infrared", "gruneisen_parameter": 2.31, "slope_cm-1_per_GPa": 4.2, "kinetic_energy_and_motion": "Ti 59%, O 38%; stretches Ti–O"}, {"frequency_cm-1": 398, "symmetry": "A2u", "allowed_in": "neither Raman nor infrared", "gruneisen_parameter": 1.32, "slope_cm-1_per_GPa": 2.6, "kinetic_energy_and_motion": "Ti 48%, Y 43%"}, {"frequency_cm-1": 419, "symmetry": "A2u", "allowed_in": "neither Raman nor infrared", "gruneisen_parameter": 0.03, "slope_cm-1_per_GPa": 0.1, "kinetic_energy_and_motion": "Ti 43%, O 42%, Y 15%"}, {"frequency_cm-1": 445, "symmetry": "T2g", "allowed_in": "Raman", "gruneisen_parameter": 1.27, "slope_cm-1_per_GPa": 2.8, "kinetic_energy_and_motion": "O 100%"}, {"frequency_cm-1": 445, "symmetry": "T1u", "allowed_in": "infrared", "gruneisen_parameter": 1.86, "slope_cm-1_per_GPa": 4.0, "kinetic_energy_and_motion": "O 86%"}, {"frequency_cm-1": 485, "symmetry": "Eu", "allowed_in": "neither Raman nor infrared", "gruneisen_parameter": 1.25, "slope_cm-1_per_GPa": 3.0, "kinetic_energy_and_motion": "Ti 73%, O 20%; stretches Ti–O"}, {"frequency_cm-1": 509, "symmetry": "A1g", "allowed_in": "Raman", "gruneisen_parameter": 1.06, "slope_cm-1_per_GPa": 2.6, "kinetic_energy_and_motion": "O 100%"}, {"frequency_cm-1": 544, "symmetry": "T1u", "allowed_in": "infrared", "gruneisen_parameter": 1.09, "slope_cm-1_per_GPa": 2.9, "kinetic_energy_and_motion": "O 69%, Ti 28%; stretches Ti–O"}, {"frequency_cm-1": 546, "symmetry": "T1g", "allowed_in": "neither Raman nor infrared", "gruneisen_parameter": 1.97, "slope_cm-1_per_GPa": 5.3, "kinetic_energy_and_motion": "O 100%; stretches Ti–O"}, {"frequency_cm-1": 572, "symmetry": "T2g", "allowed_in": "Raman", "gruneisen_parameter": 1.22, "slope_cm-1_per_GPa": 3.4, "kinetic_energy_and_motion": "O 100%"}, {"frequency_cm-1": 584, "symmetry": "T2u", "allowed_in": "neither Raman nor infrared", "gruneisen_parameter": 1.76, "slope_cm-1_per_GPa": 5.0, "kinetic_energy_and_motion": "O 100%; stretches Ti–O"}, {"frequency_cm-1": 785, "symmetry": "T2g", "allowed_in": "Raman", "gruneisen_parameter": 1.25, "slope_cm-1_per_GPa": 4.8, "kinetic_energy_and_motion": "O 100%; stretches Ti–O"}], "bulk_modulus_GPa": 204}, "measured": ["Measured: bulk modulus 170.7 GPa (single crystal, resonant ultrasound spectroscopy).", "Measured: bulk modulus 204 GPa (high-pressure X-ray diffraction)."], "ground_state": {"method": "r²SCAN", "program": "dft", "energy_above_hull_meV_per_atom": 9, "magnetic_order": "none"}, "notes_on_the_results": {"notes": ["The line at 34 cm⁻¹ would turn imaginary within the range of volume, so its slope holds only close to the relaxed crystal.", "A separate calculation of its harmonic spectrum, by frozen waves, found no imaginary mode at its own wavevectors.", "The remaining notes are on the crystal's structure and ground state.", "The crystal lies 9 meV per atom above another structure of this formula, one built by analogy with a form of Nd₂Ti₂O₇, in space group P2_1."]}, "run_times": {"this_property": ["r²SCAN relaxation in a fixed cell, 3 runs (22 atoms, 6×6×6 k-mesh): from 8 s (1 step) to 13 s (3 steps) on 16 vCPUs (AMD EPYC), summing to 32 s.", "r²SCAN DFPT Γ-point phonons with their ground state, 3 runs (22 atoms, 4×4×4 k-mesh): 36 to 44 s each on 16 vCPUs (AMD EPYC), summing to 2.0 min.", "Together these used 41 vCPU-minutes."]}}